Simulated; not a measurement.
{"formula": "KIn(TeO3)2", "space_group": "Pnma", "property": "the band gap as a Kohn–Sham gap plus an explicit derivative discontinuity", "method": {"name": "the GLLB-SC potential, starting from the crystal as relaxed in r²SCAN", "program": "GPAW 26.7.0", "run_in": "GLLB-SC", "in_general": "Kuisma and colleagues' potential (2010) models exact exchange, and jumps when an electron is added. It runs self-consistently on the ground state's structure, in any antiferromagnetic order, without spin–orbit coupling. Against measured gaps (Tran and Blaha's list, 2017), at measured cells, ours err by 0.35 eV without bias for 29 common s–p semiconductors. They average 0.8 eV too high for 19 wide-gap insulators, and 0.9 too low for four copper(I) compounds. GPAW gives the levels and the discontinuity, and our own scripts find the band edges. Any check in JDFTx uses pseudopotentials from an atomic solver of our own, since it can't read GPAW's files."}, "values": {"band_gap_in_GLLB-SC_in_eV": 4.94, "excess_of_the_least_direct_gap_over_the_band_gap_in_GLLB-SC_in_eV": 0}, "structure": {"cell": {"a": 13.387, "b": 5.852, "c": 8.313}, "sites": [["K", "4c", 0.129, 0.25, 0.0024], ["In", "4c", 0.4064, 0.25, 0.7891], ["Te", "4c", 0.1978, 0.25, 0.5122], ["Te", "4c", 0.4255, 0.25, 0.2137], ["O", "4c", 0.3363, 0.25, 0.5531], ["O", "4c", 0.4878, 0.25, 0.012], ["O", "8d", 0.0051, 0.5078, 0.8064], ["O", "8d", 0.2023, 0.005, 0.3676]], "relaxed_in": "r²SCAN", "starting_structure": "a measured one from the Crystallography Open Database"}, "notes_on_the_results": {"notes": ["Band gap in GLLB-SC, by GPAW, on the structure that r²SCAN gave: 4.94 eV, direct, at Γ.", "The Kohn–Sham levels lie 3.51 eV apart, and the derivative discontinuity raises the empty ones by 1.43 eV.", "Band gap in r²SCAN itself, by our DFT code in the ground state: 3.35 eV, direct, at Γ."]}, "run_times": {"this_calculation": ["GPAW, GLLB-SC ground state and band-edge search (40 atoms, 18 k-points): 71 min on 16 vCPUs (AMD EPYC)."]}}